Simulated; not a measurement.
{"formula": "RbSbBrF3", "space_group": "P-1", "property": "point defect", "of": {"defect": "Rb on Sb's site"}, "method": {"name": "r²SCAN supercell at one k-point, searched from several starting structures in PBEsol, corrected for its size, and set against HSE06's band edges", "program": "VASP 6.6.1, with our DFT code for the band edges and the permittivity, and pydefect 0.10.1 for the correction"}, "notes": ["Charges from 0 to −2 were calculated, in a supercell of 48 atoms whose images lie 9.8 Å apart. There, at one mean-value k-point, away from Γ, VASP relaxed seven defect structures with PBEsol, and then, with r²SCAN, the best at each charge that the defect held. A relaxation stops, often at its first step in the second functional, once it is predicted to gain under 4 meV more in the first or 8 meV in the second, and that gain is counted. One that runs out of steps may have up to 50 meV left. The size correction (after Kumagai and Oba) uses a static permittivity of 5.6 to 10.1 by axis.", "The band edges are HSE06's, by our DFT code, 4.8 eV apart. Aligned by the mean electrostatic potential, HSE06's valence-band top lies 0.40 eV below r²SCAN's, and its conduction-band bottom 0.19 eV above r²SCAN's, whose gap is 4.18 eV with the supercell's settings. These values leave out spin–orbit coupling, which narrows the ground state's gap by 0.08 eV. Unless it is said below, a deep level stays put while those edges move, so its depth changes by that edge's shift.", "Only the nearest neighbours are listed, so longer bonds may be left out.", "The remaining notes are on the crystal's structure and ground state.", "The gap of a halide in r²SCAN is typically 25 to 35% too narrow, by our tests."], "caution": "Some of these results are doubtful; see the notes after them.", "values": {"stable_charges": null, "transition_levels": null, "formation_energy_with_fermi_level_at_valence_band_top_eV": null, "formation_energy_with_fermi_level_in_mid_gap_eV": null}, "structure": {"cell": {"a": 4.494, "b": 7.7, "c": 8.97, "alpha": 110.45, "beta": 100.04, "gamma": 104.07}, "sites": [["Rb", "2i", 0.0148, 0.189, 0.3504], ["Sb", "2i", 0.314, 0.6608, 0.2078], ["Br", "2i", 0.437, 0.2675, 0.0714], ["F", "2i", 0.2209, 0.2584, 0.6988], ["F", "2i", 0.305, 0.6232, 0.415], ["F", "2i", 0.3962, 0.9446, 0.3189]], "relaxed_in": "r²SCAN", "starting_structure": "a measured one from the Crystallography Open Database"}, "ground_state": {"method": "r²SCAN", "program": "our DFT code", "energy_above_hull_meV_per_atom": 0, "magnetic_order": "none"}, "notes_on_the_results": {"notes": ["The defect's levels aren't settled, since at a charge of 0 the whole cell rearranged. Started from the same rearrangement, the perfect supercell gains nothing that matters in PBEsol, so the rearrangement is the defect's own, and reaches too far for this cell.", "The study goes on without counting those runs of the defect, so none of the numbers below is settled. That leaves no calculated state at a charge of 0, though one there may be stable. It may lie far lower, so any formation energy below may be far too high, and any charge beyond those that were calculated is a guess. As the Fermi level rises through the gap, the defect's charge goes from 0 to −1, then −2. (0/−1) isn't settled: at a charge of 0, a state that holds its hole may be missing. (−1/−2) lies 2.20 eV above the valence-band top and 2.57 eV below the conduction-band bottom: its hole traps itself on and around one Br (one with 3 Rb and 1 Sb neighbours). That comes from the closed shell's own orbital, counted from the band edge, which avoids the self-interaction that spreads such a carrier. This level moves with that edge, so HSE06's shift is no part of its depth. It isn't known whether the defect can turn positive.", "At a charge of −2, it has 4 F at 2.56 to 2.82 Å and 2 Br at 3.40 Å, where Sb had 4 F at 1.96 to 2.82 Å and 2 Br at 3.07 Å, and lies 0.3 Å off the site. At a charge of −1 the defect has the trapped hole. 46% of its orbital is on one Br, with 43% on one F nearby. The Br's bond to Sb, of 2.96 Å, lengthens by 0.25 Å, and its 3 bonds to Rb, of 3.56 to 3.64 Å, change by between −0.12 and +0.24 Å. The Br moves 0.32 Å relative to those neighbours. Of the atoms that hold it, one Br and one F close from 3.66 to 2.37 Å.", "Formation energy, not settled: 2.54 eV with the Fermi level in mid-gap (4.86 eV or less at the valence-band top and −2.24 eV at the conduction-band bottom), under the conditions of growth that favour the defect most, with chemical potentials, counted from the elements at 0 K, of −2.90 eV for Rb and −0.30 eV for Sb, in equilibrium with Br₂ gas at 1000 K and 1 bar, solid RbBr from the Materials Project and solid RbSbF₄ (structure by analogy). Under the conditions that favour it least, it costs 0.46 eV more. Where the energy is below zero, the defect would form until it had moved the Fermi level.", "At a charge of −1 the defect can capture an electron from the conduction-band bottom, which frees 2.57 eV. Its luminescence isn't settled, since its levels aren't, so these numbers are only for information. The atoms then move, by 9.0 amu^½ Å in mass-weighted distance, and give 1.58 eV to phonons, so the emission peaks at 0.99 eV. Of that relaxation, 0.32 eV is the correction for the cell's size, mostly for the ions' polarisation beyond it. The motion and its forces are only those within the cell. By the forces that set off that motion, the phonons' mean energy is 32 meV, and so the Huang–Rhys factor is 50. That makes the band 0.53 eV wide at half its height in the cold, and 0.71 eV at 300 K. The two states' parabolas cross 0.16 eV up, which is the classical barrier to capture without light. Any error in HSE06's gap passes into these energies.", "At a charge of 0 at least one starting structure didn't settle, or rearranged the whole cell, and is left out.", "These further numbers aren't settled. A state at a charge of 0 isn't counted, since the whole cell rearranged. If it is counted, then by r²SCAN's own states, at 0, −1 and −2, without the trapped one, (0/−2) lies 1.60 eV above the valence-band top, and the metastable (0/−1) lies 1.81 eV above the valence-band top."], "on_the_method": {"known_error": "This sort of defect wasn't checked systematically, but donors' levels deeper than 0.1 eV were 0.4 eV from measured ones on average, and anion vacancies' 0.6 eV; formation energies were 0.5 eV off for Schottky and Frenkel pairs, nearly all in halides, and a like calculation of neutral oxygen vacancies was 0.8 eV off."}}, "run_times": {"this_property": ["Our DFT code, r²SCAN single point (12 atoms, 45 k-points): 10 s on 4 vCPUs (Intel Xeon).", "Our DFT code, r²SCAN single point (12 atoms, 168 k-points): 9 s on 16 vCPUs (AMD EPYC).", "Our DFT code, HSE06 single point with band energies (12 atoms, 24 k-points, bands at 5 k-points): 96 s on 16 vCPUs (AMD EPYC).", "Our DFT code, r²SCAN single point with band energies (12 atoms, 84 k-points, bands at 4 k-points): 15 s on 4 vCPUs (Intel Xeon).", "Our DFT code, r²SCAN DFPT Γ-point phonons, permittivity and Born charges with their ground state (12 atoms, 45 k-points, further k-points of its own for the field's response): 31 s on 16 vCPUs (AMD EPYC).", "pydefect, finite-size charge corrections, 17 runs: 2 to 6 s each on 4 vCPUs (AMD EPYC), summing to 55 s.", "Its runs, timed or not, include those on the perfect crystal, and any on an element, but not those behind its hull of competing phases."]}}